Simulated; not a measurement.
{"formula": "Y2NiMnO6", "space_group": "P2_1/c", "property": "lattice thermal conductivity", "of": {"temperature_K": 600}, "method": {"name": "the phonons' Boltzmann equation with three-phonon, four-phonon and isotope scattering but none by spins, and wave-like tunnelling between branches, on forces from r²SCAN+U", "program": "The DFT code, phono3py 4.13 and FourPhonon 1.3, with our own scripts for the force constants", "known_error": "In our test of r²SCAN near 300 K on 44 crystals that are bonded in three dimensions, it lay typically 13% above single crystals' measured values and 50% above polycrystals', and one in ten was off by a factor of 2. None of those was a metal or a magnet, or held hydrogen."}, "notes": ["The crystal is taken as perfectly ordered, and any mixing of its elements on one kind of site, as in a solid solution, would usually lower the conductivity, and greatly if their masses differ widely.", "The conductivity is a mean over directions, for the perfect lattice as it is at 0 K, whether or not that survives to this temperature.", "The force constants were fitted to the forces in 70 randomly displaced supercells, with Born charges found by perturbation theory with PBEsol+U, on the crystal as relaxed in that, with a U of 3.9 eV on Mn and 6.2 eV on Ni.", "The forces are those of the ferromagnetic state that was calculated, at 0 K. Heat that the spins carry is left out, and so is their scattering of phonons. That scattering would lower the lattice's part, above all where the spins are disordered. In our test at 300 K, MnF₂, MnO and MnTe, and NiO and Fe₂O₃ with a U, came out at 0.7 to 1.4 times their measured conductivities, but Cr₂O₃ at 3.4 times.", "The strongest bonds set the cubic forces' share, which says little of a loosely held atom.", "The carriers' medians are weighted by the heat that each mode carries, and that of the free path needn't be the product of the other two. These medians follow whichever modes still carry the heat, so more scattering can raise them.", "Branches are counted from the lowest at each wavevector.", "The phonons' mesh has 315 wavevectors, and a listed mode's share of the heat is that of all its equivalent wavevectors together. The modes nearest Γ also stand for the longer waves that the mesh misses, so their shares, and those of the lowest frequencies, depend on the mesh.", "Tunnelling between branches is in the conductivity, and is left out of the shares of the heat and of the medians.", "The grains' walls are taken to scatter every phonon. The values by axis within one grain have the bulk crystal's tunnelling.", "The heat capacity and the diffusivity too are the vibrations' alone.", "Wavevectors q are in the reciprocal axes of the conventional cell.", "The remaining notes are on the crystal's structure and ground state.", "In our tests on oxides, the gap in r²SCAN with a U missed measured ones by 0.5 eV on average, and was about as often too wide as too narrow.", "r²SCAN+U can choose the wrong magnetic order, or give one to a crystal that really has none."], "values": {"conductivity_W_per_m_K": 3.8, "conductivity_by_axis_W_per_m_K": {"a": 3.7, "b": 3.6, "c": 3.8}, "principal_conductivities_W_per_m_K": [3.6, 3.6, 4.1], "isotopically_pure_conductivity_W_per_m_K": 3.8, "conductivity_in_100_nm_grains_W_per_m_K": 3.0, "conductivity_by_axis_within_one_100_nm_grain_W_per_m_K": {"a": 2.9, "b": 2.9, "c": 3.1}, "frequency_below_which_heat_is_carried_in_100_nm_grains_cm-1": {"50%": 87, "90%": 272}, "percent_of_heat_by_the_lowest_three_branches_in_100_nm_grains": 68, "lattice_thermal_diffusivity_mm2_per_s": 1.1, "isochoric_heat_capacity_MJ_per_m3_K": 3.55, "heat_carriers": {"median_free_path_nm": 21, "median_speed_km_per_s": 3.6, "median_lifetime_ps": 4.7, "percent_of_heat_capacity_that_carries_half_the_heat": 0.47}, "frequency_below_which_heat_is_carried_cm-1": {"50%": 74, "90%": 226}, "percent_of_heat_by_frequency_cm-1": {"0 to 50": 22, "50 to 100": 48, "100 to 150": 11, "150 to 200": 5, "200 to 250": 5, "250 to 300": 2, "300 to 350": 1, "350 to 400": 1, "over 400": 5}, "percent_of_heat_by_branch": {"1": 24, "2": 24, "3": 27, "4": 4, "5": 1, "6": 1, "7 to 60": 19}, "modes_that_carry_the_most_heat": [{"branch": 3, "at": "q = (1/9, 0, 0)", "equivalent_wavevectors": 2, "frequency_cm-1": 61, "speed_km_per_s": 6.9, "lifetime_ps": 13, "percent_of_heat": 4.2}, {"branch": 3, "at": "q = (1/9, 0, −1/5)", "equivalent_wavevectors": 2, "frequency_cm-1": 57, "speed_km_per_s": 6.8, "lifetime_ps": 13, "percent_of_heat": 3.9}, {"branch": 3, "at": "q = (0, 1/7, 0)", "equivalent_wavevectors": 2, "frequency_cm-1": 59, "speed_km_per_s": 6.7, "lifetime_ps": 9.9, "percent_of_heat": 3.3}, {"branch": 3, "at": "q = (0, 1/7, 1/5)", "equivalent_wavevectors": 4, "frequency_cm-1": 91, "speed_km_per_s": 6.8, "lifetime_ps": 5.2, "percent_of_heat": 2.9}, {"branch": 3, "at": "q = (1/9, 1/7, 0)", "equivalent_wavevectors": 4, "frequency_cm-1": 87, "speed_km_per_s": 6.6, "lifetime_ps": 4.8, "percent_of_heat": 2.5}, {"branch": 2, "at": "q = (0, 1/7, 0)", "equivalent_wavevectors": 2, "frequency_cm-1": 38, "speed_km_per_s": 4.3, "lifetime_ps": 17, "percent_of_heat": 2.5}, {"branch": 3, "at": "q = (1/9, 1/7, −1/5)", "equivalent_wavevectors": 4, "frequency_cm-1": 86, "speed_km_per_s": 6.8, "lifetime_ps": 4.3, "percent_of_heat": 2.4}, {"branch": 3, "at": "q = (0, 0, 1/5)", "equivalent_wavevectors": 2, "frequency_cm-1": 64, "speed_km_per_s": 6.9, "lifetime_ps": 7.2, "percent_of_heat": 2.4}], "heat_capacity_weighted_anharmonic_linewidth_percent_of_frequency": 3.6, "cubic_forces_at_classical_thermal_displacements_percent_of_harmonic": 20, "four_phonon_percent_of_heat_carrying_phonons_scattering": 10, "tunnelling_percent_of_conductivity": 17}, "structure": {"cell": {"a": 5.225, "b": 5.543, "c": 9.104, "beta": 124.6}, "sites": [["Y", "4e", 0.2303, 0.0707, 0.7489], ["Ni", "2a", 0, 0, 0], ["Mn", "2d", 0.5, 0, 0.5], ["O", "4e", 0.1515, 0.1874, 0.4488], ["O", "4e", 0.2613, 0.7084, 0.444], ["O", "4e", 0.3637, 0.035, 0.2582]], "relaxed_in": "r²SCAN+U (U = 2.4 eV on Ni and 1.7 eV on Mn)", "starting_structure": "a calculated one from the Materials Project"}, "ground_state": {"method": "r²SCAN+U", "program": "dft", "energy_above_hull_meV_per_atom": 0, "magnetic_order": "ferromagnetic"}, "notes_on_the_results": {"notes": ["The direction of the lowest principal value lies along b.", "The conductivity would be 9% higher without four-phonon scattering, and unchanged in the relaxation-time approximation.", "Our own correction for the longest sound waves, which phono3py's mesh samples poorly, gives 15% of the conductivity.", "Tunnelling isn't calculated again for the mean values without four-phonon scattering, with one isotope of each element and in grains, but is held at 0.63 W/(m K).", "By the fitted force constants, the lowest optical mode at Γ is 109 cm⁻¹, with 71% of its kinetic energy on Y and 16% on O; and the lowest mode of the waves that double the cell, at q = (0, 0, 1/2), is 79 cm⁻¹, moving the atoms mostly along a, with 52% of its kinetic energy on Y, 23% on O, 13% on Ni and 12% on Mn.", "A separate calculation of its harmonic spectrum, by frozen waves, found no imaginary mode at its own wavevectors."]}, "run_times": {"this_property": ["Drawing of randomly displaced supercells: 2 s on 4 vCPUs (Intel Xeon).", "r²SCAN+U single point, 74 runs (spin-polarised): from 19 s (80 atoms, 4 k-points) to 70 s (100 atoms, 2×2×2 k-mesh) on 16 vCPUs (AMD EPYC), summing to 44 min.", "PBEsol+U single point (20 atoms, 48 k-points, spin-polarised): 13 s on 4 vCPUs (AMD EPYC).", "PBEsol+U single point (20 atoms, 200 k-points, spin-polarised): 19 s on 16 vCPUs (AMD EPYC).", "PBEsol+U relaxation (20 atoms, 48 k-points, spin-polarised, 6 steps): 13 s on 16 vCPUs (AMD EPYC).", "PBEsol+U single point with band energies, 4 runs (20 atoms, 200 k-points, spin-polarised): from 13 s (bands at 10 k-points) to 25 s (bands at 115 k-points) on 16 vCPUs, summing to 85 s.", "PBEsol+U DFPT permittivity and Born charges with their ground state (20 atoms, 72 k-points, 384-point k-mesh for the field's response in a reduced basis, spin-polarised): 5.4 min on 16 vCPUs (AMD EPYC).", "phono3py and FourPhonon, phonon Boltzmann transport with three-phonon scattering and randomly sampled four-phonon processes, after a fit of force constants to given forces (20 atoms, 315 three-phonon q-points): 4.3 min on 16 vCPUs (Intel Xeon).", "Together these used 15 vCPU-hours."]}}